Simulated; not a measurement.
{"formula": "K4MnMo3O12", "space_group": "P-1", "property": "electric field gradients and quadrupole couplings", "method": {"name": "r²SCAN+U (U = 1.7 eV on Mn and 2.7 eV on Mo)", "program": "dft", "known_error": "In our tests on 74 crystals, none a known magnet or with a U, 83 quadrupole couplings lay typically 10% from the measured ones, but small ones can be far off, and in four salts with nearly degenerate d orbitals Fe's Mössbauer splittings were mostly 1.6 to 3 times too large."}, "notes": ["The gradients are for atoms at rest. Vzz is the tensor's principal value of largest size. A coupling is the size of eQVzz/h, for the isotope's tabulated quadrupole moment Q (Stone, IAEA, INDC(NDS)-0833, 2021). A site's number counts its element's sites in the structure's order.", "The gradients are those of the magnetic state, whose order, uneven filling of the orbitals or slight distortion can give a site a gradient or an asymmetry that the structure's symmetry forbids. Where it makes a site's atoms differ, the largest is given. An NQR line leaves out the hyperfine field of that order, which would split it.", "The remaining notes are on the crystal's structure and ground state.", "In our tests on oxides of divalent Mn or Ni, the gap in r²SCAN with a U was mostly too narrow, by up to 1.8 eV.", "r²SCAN+U can choose the wrong magnetic order, or give one to a crystal that really has none."], "caution": "Some of these results are doubtful; see the notes after them.", "values": {"sites": {"K1": {"Vzz_1e21_V_per_m2": 2.21, "asymmetry": 0.98, "isotope": "39K", "quadrupole_coupling_size_MHz": 3.23, "highest_NQR_line_MHz": 1.85}, "K2": {"Vzz_1e21_V_per_m2": 1.73, "asymmetry": 0.91, "isotope": "39K", "quadrupole_coupling_size_MHz": 2.52, "highest_NQR_line_MHz": 1.42}, "K3": {"Vzz_1e21_V_per_m2": -2.06, "asymmetry": 0.87, "isotope": "39K", "quadrupole_coupling_size_MHz": 3.0, "highest_NQR_line_MHz": 1.68}, "K4": {"Vzz_1e21_V_per_m2": 1.42, "asymmetry": 0.58, "isotope": "39K", "quadrupole_coupling_size_MHz": 2.07, "highest_NQR_line_MHz": 1.09}, "K5": {"Vzz_1e21_V_per_m2": 1.26, "asymmetry": 0.5, "isotope": "39K", "quadrupole_coupling_size_MHz": 1.83, "highest_NQR_line_MHz": 0.954}, "Mn": {"Vzz_1e21_V_per_m2": 4.81, "asymmetry": 0.78, "Vzz_axis": "towards a neighbouring O", "isotope": "55Mn", "quadrupole_coupling_size_MHz": 38.4, "highest_NQR_line_MHz": 10.5}, "Mo1": {"Vzz_1e21_V_per_m2": -3.42, "asymmetry": 0.69, "isotope": "95Mo", "quadrupole_coupling_size_MHz": 1.82, "highest_NQR_line_MHz": 0.507}, "Mo2": {"Vzz_1e21_V_per_m2": 7.86, "asymmetry": 0.28, "isotope": "95Mo", "quadrupole_coupling_size_MHz": 4.18, "highest_NQR_line_MHz": 1.24}, "Mo3": {"Vzz_1e21_V_per_m2": -3.38, "asymmetry": 0.55, "isotope": "95Mo", "quadrupole_coupling_size_MHz": 1.8, "highest_NQR_line_MHz": 0.513}, "O1": {"Vzz_1e21_V_per_m2": 1.52, "asymmetry": 0.53, "isotope": "17O", "quadrupole_coupling_size_MHz": 0.941, "highest_NQR_line_MHz": 0.269}, "O2": {"Vzz_1e21_V_per_m2": 2.95, "asymmetry": 0.62, "isotope": "17O", "quadrupole_coupling_size_MHz": 1.82, "highest_NQR_line_MHz": 0.514}, "O3": {"Vzz_1e21_V_per_m2": 1.65, "asymmetry": 0.47, "isotope": "17O", "quadrupole_coupling_size_MHz": 1.02, "highest_NQR_line_MHz": 0.294}, "O4": {"Vzz_1e21_V_per_m2": 1.46, "asymmetry": 0.53, "isotope": "17O", "quadrupole_coupling_size_MHz": 0.903, "highest_NQR_line_MHz": 0.258}, "O5": {"Vzz_1e21_V_per_m2": -1.25, "asymmetry": 0.79, "isotope": "17O", "quadrupole_coupling_size_MHz": 0.776, "highest_NQR_line_MHz": 0.212}, "O6": {"Vzz_1e21_V_per_m2": 2.78, "asymmetry": 0.85, "isotope": "17O", "quadrupole_coupling_size_MHz": 1.72, "highest_NQR_line_MHz": 0.466}, "O7": {"Vzz_1e21_V_per_m2": -1.44, "asymmetry": 0.92, "isotope": "17O", "quadrupole_coupling_size_MHz": 0.892, "highest_NQR_line_MHz": 0.239}, "O8": {"Vzz_1e21_V_per_m2": 2.54, "asymmetry": 0.63, "isotope": "17O", "quadrupole_coupling_size_MHz": 1.57, "highest_NQR_line_MHz": 0.443}, "O9": {"Vzz_1e21_V_per_m2": 1.44, "asymmetry": 0.53, "isotope": "17O", "quadrupole_coupling_size_MHz": 0.891, "highest_NQR_line_MHz": 0.254}, "O10": {"Vzz_1e21_V_per_m2": 2.82, "asymmetry": 0.34, "isotope": "17O", "quadrupole_coupling_size_MHz": 1.74, "highest_NQR_line_MHz": 0.512}, "O11": {"Vzz_1e21_V_per_m2": -1.65, "asymmetry": 0.94, "isotope": "17O", "quadrupole_coupling_size_MHz": 1.02, "highest_NQR_line_MHz": 0.273}, "O12": {"Vzz_1e21_V_per_m2": 2.91, "asymmetry": 0.57, "isotope": "17O", "quadrupole_coupling_size_MHz": 1.8, "highest_NQR_line_MHz": 0.511}}}, "structure": {"cell": {"a": 7.748, "b": 9.913, "c": 10.065, "alpha": 92.92, "beta": 106.54, "gamma": 105.44}, "sites": [["K", "1a", 0, 0, 0], ["K", "1d", 0.5, 0, 0], ["K", "2i", 0.1445, 0.5663, 0.8838], ["K", "2i", 0.2474, 0.5261, 0.4732], ["K", "2i", 0.2761, 0.2371, 0.7766], ["Mn", "2i", 0.3476, 0.1214, 0.4504], ["Mo", "2i", 0.1189, 0.8487, 0.6112], ["Mo", "2i", 0.2571, 0.8084, 0.2479], ["Mo", "2i", 0.3804, 0.3608, 0.1869], ["O", "2i", 0.0531, 0.6912, 0.2658], ["O", "2i", 0.1074, 0.1482, 0.4967], ["O", "2i", 0.104, 0.6713, 0.6311], ["O", "2i", 0.1757, 0.9461, 0.7767], ["O", "2i", 0.201, 0.4413, 0.1327], ["O", "2i", 0.2483, 0.9867, 0.2651], ["O", "2i", 0.2643, 0.7824, 0.0767], ["O", "2i", 0.3031, 0.9175, 0.5361], ["O", "2i", 0.3436, 0.2175, 0.0593], ["O", "2i", 0.387, 0.3084, 0.3568], ["O", "2i", 0.4032, 0.5117, 0.7904], ["O", "2i", 0.4623, 0.7739, 0.3599]], "relaxed_in": "r²SCAN+U (U = 1.7 eV on Mn and 2.7 eV on Mo)", "starting_structure": "a calculated one from the Materials Project"}, "ground_state": {"method": "r²SCAN+U", "program": "dft", "energy_above_hull_meV_per_atom": 0, "magnetic_order": "antiferromagnetic"}, "notes_on_the_results": {"notes": ["By Löwdin's projections, Mn's d orbitals hold 5.19 electrons, and dxy + dx²−y² − (dxz + dyz)/2 − dz² is +0.02, with z along the axis of Vzz. These counts move charge from anions to cations, so they compare only between sites with like neighbours, and to about 0.03 electron. A positive imbalance makes Vzz more positive, but uneven p orbitals, which aren't counted, often outweigh it.", "Where the asymmetry is near 1, Vzz's sign and axis say little."]}, "run_times": {"this_property": ["r²SCAN+U single point with electric field gradients (40 atoms, 60 k-points, spin-polarised): 2.7 min on 16 vCPUs (AMD EPYC).", "r²SCAN+U single point (40 atoms, 60 k-points, spin-polarised): 4.0 min on 16 vCPUs (AMD EPYC).", "Together these used 1.8 vCPU-hours."]}}